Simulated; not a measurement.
{"formula": "Tb3AlC", "space_group": "Pm-3m", "property": "orbital make-up of the electronic states", "method": {"name": "r²SCAN, with Löwdin's projections of the states", "program": "our DFT code", "known_error": "In our tests on 61 crystals, our DFT code and VASP agreed within 0.05 eV on a centre and 1 point on a share nine times in ten, but another choice of orbitals often changes a share by 10 to 60% of itself, and typically moves a centre by 0.1 eV, or by 0.3 for an early metal's d and 0.7 for a metal's p."}, "notes": ["Our DFT code projects the states on free atoms' orbitals, made orthogonal by Löwdin's method, and our own script averages over energy, so counts and shares are approximate.", "A shell's centre is the mean energy of the middle 80% of its filled states, over all its element's atoms, and its marks are the means around their 10% and 90% points. Its count includes its share of the bonds, so a formally empty shell has one too.", "Energies are from the Fermi level, and states are counted down to −17 eV. A shell may have gaps between its marks, so its centre is a mean and needn't be a level. Weight in a distant band can pull a mark far out, and the centre too.", "Densities of states are of both spins, and are converged to about 5%, except beside narrow peaks and in dips. Those at the Fermi level are averaged over about 0.1 eV, so beside a steep edge they take in its tail.", "The rest of the states lies in shells that aren't named, such as most elements' outer s, or in no orbital, as between the atoms. Most metals' empty p shells aren't projected on, so their neighbours' counts and shares take in part of that weight.", "The d shell of Tb is wide enough to take in part of the neighbours' states, so its weight in the filled states and at the Fermi level can be too high.", "The remaining notes are on the crystal's structure and ground state.", "Tb is calculated as trivalent, with its 4f electrons held in the core, so their moment and levels are left out. Its PAW file is pslibrary's, regenerated with an added f projector that was set by agreement with VASP."], "caution": "The crystal's structure or ground state is in some doubt; see the notes after the results.", "values": {"filled_shells": {"Tb 5d": {"electrons_per_atom": 1.9, "centre_eV": -1.65, "lower_mark_eV": null, "upper_mark_eV": -0.4}, "Al 3p": {"electrons_per_atom": 2.6, "centre_eV": -0.93, "lower_mark_eV": -2.5, "upper_mark_eV": -0.4}, "C 2p": {"electrons_per_atom": 3.3, "centre_eV": -1.77, "lower_mark_eV": -3.1, "upper_mark_eV": -0.7}}, "states_at_the_fermi_level_per_eV_per_atom": 0.15, "mean_states_per_eV_per_atom_in_ranges_from_the_fermi_level": {"−1.5 to 0 eV": 0.99, "−0.3 to 0 eV": 0.27, "0 to 0.3 eV": 0.17, "0 to 1.5 eV": 0.34}, "shares_at_the_fermi_level_percent": {"Tb 5d": 61, "Al 3p": 18, "C 2p": 16, "the rest": 4}, "states_at_the_fermi_level_per_eV_per_atom_of_its_element": {"Tb 5d": 0.15, "Al 3p": 0.13, "C 2p": 0.12}}, "structure": {"cell": {"a": 4.905}, "sites": [["Tb", "3c", 0, 0.5, 0.5], ["Al", "1a", 0, 0, 0], ["C", "1b", 0.5, 0.5, 0.5]], "relaxed_in": "r²SCAN", "starting_structure": "a calculated one from the Materials Project"}, "ground_state": {"method": "r²SCAN", "program": "our DFT code", "energy_above_hull_meV_per_atom": 0, "magnetic_order_without_4f_moments": "none"}, "notes_on_the_results": {"notes": ["Part of Tb 5d lies far down, among the s bands, which pull its lower mark down to −5.9 eV, so that isn't given as a value.", "Within 1.5 eV of the Fermi level the density of states, per eV and atom and averaged over about 0.1 eV, is highest (1.71) at −0.45 eV. It stays above half of that from −1.28 to −0.28 eV. Within 1.5 eV of the Fermi level it is lowest (0.13) at −0.05 eV.", "The remaining notes are on the crystal's structure and ground state.", "Learned potentials relaxed some other structures of this formula and put them higher, and DFT didn't calculate them, so one may still be lower.", "The ground state's bands, in r²SCAN, touch or overlap only slightly, and that functional can close a real gap."]}, "run_times": {"this_property": ["Our DFT code, r²SCAN single point with density of states (5 atoms, 7×7×7 k-mesh, 14×14×14 k-mesh for the density of states): 8 s on 4 vCPUs (AMD EPYC)."]}}